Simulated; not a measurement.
{"formula": "Nb12O29", "space_group": "C2/m", "property": "core-level shift in X-ray photoemission", "of": {"line": "O 1s", "reference": "IrO₂, in space group 136"}, "method": {"name": "r²SCAN without spin–orbit coupling, with a core electron lifted to the Fermi level on one atom in a supercell of 123 atoms, and the valence electrons relaxed (ΔSCF). Our own script subtracts the reference crystal's result", "program": "VASP 6.6.1", "known_error": "Our only tests on magnets were ten lines of Fe, Co, Ni, NiO, Co₃Sn₂S₂, CuBi₂O₄ and VN (to which r²SCAN gives moments), of which divalent Cu's lay 1.5 eV below the measured one, and the others from 0.7 below to 0.4 above, while in ionic oxides without moments most lines were about 1 eV too high."}, "notes": ["The spins were started in the crystal's ferromagnetic order. The reference, IrO₂, is calculated with no moments allowed, so any shift includes what the moments themselves do.", "A positive shift is a higher binding energy than the reference's. The initial-state part is from the level's depth in the ground state, and the screening part is positive where the hole is screened less well than in the reference. Satellites, vibrations and surfaces are left out.", "The level's depth is from the crystal's own cell, and the screening part from two runs of the supercell with the same settings, with the hole and without. There the hole's atom is a species of its own, and the others may have softer PAW files.", "The reference was calculated at its measured structure.", "The remaining notes are on the crystal's structure and ground state.", "Without a U, r²SCAN can turn an insulating oxide or halide with moments into a metal.", "r²SCAN can give a metal moments that are too large, or that the real one lacks, and can choose the wrong order."], "caution": "Some of these results are doubtful; see the notes after them.", "structure": {"cell": {"a": 20.845, "b": 3.812, "c": 15.786, "beta": 113.1}, "sites": [["Nb", "4i", 0.0386, 0, 0.1305], ["Nb", "4i", 0.0669, 0, 0.6016], ["Nb", "4i", 0.1191, 0, 0.4032], ["Nb", "4i", 0.1447, 0, 0.871], ["Nb", "4i", 0.2228, 0, 0.1324], ["Nb", "4i", 0.3011, 0, 0.4002], ["O", "2a", 0, 0, 0], ["O", "4i", 0.031, 0, 0.4385], ["O", "4i", 0.0567, 0, 0.8672], ["O", "4i", 0.0771, 0, 0.2831], ["O", "4i", 0.0992, 0, 0.7235], ["O", "4i", 0.1377, 0, 0.1385], ["O", "4i", 0.1659, 0, 0.5729], ["O", "4i", 0.1895, 0, 0.0013], ["O", "4i", 0.2184, 0, 0.4163], ["O", "4i", 0.249, 0, 0.8586], ["O", "4i", 0.2704, 0, 0.2776], ["O", "4i", 0.3336, 0, 0.1396], ["O", "4i", 0.3664, 0, 0.5563], ["O", "4i", 0.4131, 0, 0.413], ["O", "4i", 0.4547, 0, 0.8508]], "relaxed_in": "r²SCAN", "starting_structure": "a calculated one from the Materials Project"}, "values": {"binding_energy_shift_eV": null, "counted_from": "the Fermi level", "reference_counted_from": "the Fermi level"}, "ground_state": {"method": "r²SCAN", "program": "our DFT code", "energy_above_hull_meV_per_atom": 0, "magnetic_order": "ferromagnetic", "kind_of_order_is_decided_in_this_method": false}, "notes_on_the_results": {"notes": ["A magnetic oxide or halide that has no gap here may be a false metal, whose orbitals can rearrange throughout the supercell once the hole lowers the symmetry, and so make the hole too cheap. In a cell of 41 atoms a hole's cost differs by 0.24 eV, for that reason or another, so these numbers aren't counted as this crystal's values.", "These are the figures that aren't counted. In eV, with the part from the screening of the hole in brackets, the sites' energies are O1 530.10 (+0.65), O2 530.97 (+0.69), O3 530.21 (+0.66), O4 530.42 (+0.51), O5 530.56 (+0.58), O6 530.19 (+0.64), O7 531.58 (+0.90), O8 530.07 (+0.60), O9 530.62 (+0.54), O10 530.42 (+0.77), O11 530.44 (+0.54), O12 530.40 (+0.77), O13 530.50 (+0.54), O14 530.98 (+0.86) and O15 529.54 (+0.63). Their mean over the atoms is 530.48 eV, which is 0.48 higher than in IrO₂: −0.18 from the level's depth in the ground state, and +0.66 from the screening of the hole.", "The remaining notes are on the crystal's structure and ground state.", "The magnetic order is undecided, since the lowest states are too close to rank with confidence.", "The ground state's Fermi level lies about 0.7 eV above a gap of about 2.2 eV, with 2 electrons between them for every 41 atoms."]}, "run_times": {"this_property": ["VASP, r²SCAN ground state with its core levels, 2 runs: 61 s (6 atoms, 1,408 k-points) and 4.4 h (41 atoms, 225 k-points, spin-polarised) on 16 vCPUs (AMD EPYC).", "VASP, r²SCAN ΔSCF core-level binding energy from a ground state and a core-hole run, 31 runs: from 13 min (41 atoms, 45 k-points, spin-polarised) to 5.9 h (123 atoms, 15 k-points, spin-polarised) on 16 vCPUs, summing to 47 h.", "Together these used 815 vCPU-hours.", "Its runs, timed or not, include those on its reference."]}}